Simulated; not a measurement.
{"formula": "C14H9CuNO5", "space_group": "P2_1", "property": "relaxed structure and formation energy", "method": {"name": "r²SCAN+rVV10", "program": "dft", "known_error": "On molecular and organic crystals with hydrogen in our tests, none with a Hubbard U, it put 14 formation energies 0.1 eV per atom below their measured enthalpies, and made volumes 5% too small, on average. Its competing phases and elements may have used any of our builds. Put on one zero, their energies agreed within 0.13 meV per atom in nine of ten, but about one magnetic run in fifty ended in another state."}, "notes": ["The hull is built from a list of measured and predicted phases of these elements, in the same method. Most of those were relaxed by a learned potential and then loosely by DFT, which in a few left the potential's cell as it was.", "In our tests the cohesive energies of 22 transition metals missed by 0.4 eV per atom on average, and a compound carries its elements' errors in proportion.", "The formation energy leaves out zero-point energy, which matters with so much hydrogen.", "An organic compound can lie far above the hull and still keep, since its bonds change only over high barriers.", "The groups are judged by their atoms' distances, and leave out bonds to metals.", "A label such as H1 counts that element's sites, in the structure's order.", "The formation energy is relative to N₂ molecules, H₂ molecules, fcc Cu, graphite and O₂ molecules.", "Our list of phases has no other structure of this formula, so none was compared.", "r²SCAN binds monovalent Cu in oxides too weakly against divalent Cu and the metal, by about 0.1 eV for each Cu atom in our test against measurement. So it makes Cu₂O unstable against CuO and Cu, though the real one is stable.", "Without a U, the gap in r²SCAN+rVV10 of a compound with moments on an open d shell can be several times too narrow.", "r²SCAN+rVV10 can choose the wrong magnetic order, or give one to a crystal that really has none."], "caution": "Some of these results are doubtful; see the notes after them.", "values": {"formation_energy_eV_per_atom": -0.313, "energy_above_hull_meV_per_atom": 222, "cohesive_energy_eV_per_atom": 5.38, "band_gap_eV": 1.92, "gap_is_direct": false, "least_direct_gap_eV": 2.32, "density_g_per_cm3": 1.97, "volume_Å3_per_atom": 9.42, "magnetic_order": "ferromagnetic", "kind_of_order_is_decided_in_this_method": false, "net_moment_μB_per_formula_unit": 1.0, "covalent_groups_of_non_metals_per_formula_unit": {"C14H9NO5": 1}, "dimensions_of_bonding": 2, "is_polar": true, "nearest_neighbours_Å": {"H–C": 1.08, "C–O": 1.23, "N–C": 1.35, "C–C": 1.37, "Cu–O": 1.91}, "neighbours": {"N": "3 C (1 at 1.35, 1 at 1.39 and 1 at 1.47 Å)", "H1, H2, H3, H4, H5, H6, H7, H8 and H9": "1 C at 1.08 to 1.09 Å", "Cu": "5 O (4 at 1.91 to 1.98 and 1 at 2.65 Å) [CuO₄ square, angles 86 to 94°; 1 more O at 2.81 Å]", "C1": "1 H at 1.08 Å, 1 N at 1.35 Å and 1 C at 1.37 Å (N–C–C 121°)", "C2, C3, C5, C8, C10 and C13": "1 H at 1.08 to 1.09 Å and 2 C at 1.37 to 1.40 Å (C–C–C 118 to 122°)", "C4": "2 H at 1.09 Å (109° apart), 1 N at 1.47 Å and 1 C at 1.51 Å (N–C–C 114°)", "C6, C7 and C11": "3 C at 1.38 to 1.51 Å", "C9": "1 O at 1.26 Å, 1 N at 1.39 Å and 1 C at 1.42 Å", "C12 and C14": "2 O at 1.23 to 1.29 Å (120 to 125° apart) and 1 C at 1.48 to 1.50 Å", "O1, O2 and O3": "1 C at 1.26 to 1.29 Å and 1 Cu at 1.91 to 1.98 Å (C–O–Cu 108 to 125°)", "O4": "1 C at 1.26 Å and 2 Cu at 1.91 and 2.65 Å", "O5": "1 C at 1.23 Å"}, "shortest_distances_of_other_pairs_Å": {"Cu–C": 2.65}, "lowest_mixture_of_other_formulas": [{"formula": "C", "share_of_atoms": 0.433}, {"formula": "NH4HCO3", "space_group": "Pccn", "share_of_atoms": 0.333, "formation_energy_eV_per_atom": -0.965, "structure_is_from": "the Materials Project"}, {"formula": "H2O", "space_group": "R-3", "share_of_atoms": 0.2, "formation_energy_eV_per_atom": -1.067, "structure_is_from": "the Materials Project"}, {"formula": "Cu", "share_of_atoms": 0.033}], "energy_above_that_mixture_meV_per_atom": 222}, "structure": {"cell": {"a": 8.053, "b": 5.285, "c": 13.422, "beta": 98.33}, "sites": [["N", "2a", 0.0916, 0.0047, 0.2306], ["H", "2a", -0.0179, 0.7266, 0.3062], ["H", "2a", 0.0454, 0.5309, 0.0346], ["H", "2a", 0.0561, 0.2339, 0.4104], ["H", "2a", 0.1425, 0.5993, 0.7348], ["H", "2a", 0.1772, 0.9656, 0.8537], ["H", "2a", 0.1735, 0.3325, 0.5845], ["H", "2a", 0.1836, 0.6502, 0.2764], ["H", "2a", 0.3402, 0.5432, 0.4305], ["H", "2a", 0.4446, 0.6349, 0.6103], ["Cu", "2a", 0.4519, 0.4124, 0.8669], ["C", "2a", 0.047, 0.6523, 0.7801], ["C", "2a", 0.0657, 0.8495, 0.847], ["C", "2a", 0.0578, 0.3844, 0.0916], ["C", "2a", 0.1089, 0.7982, 0.3046], ["C", "2a", 0.1419, 0.1005, 0.4526], ["C", "2a", 0.188, 0.8775, 0.4085], ["C", "2a", 0.1965, 0.2281, 0.098], ["C", "2a", 0.2055, 0.1556, 0.5517], ["C", "2a", 0.2213, 0.0372, 0.1736], ["C", "2a", 0.3009, 0.7142, 0.4651], ["C", "2a", 0.312, 0.987, 0.6099], ["C", "2a", 0.3092, 0.2459, 0.0205], ["C", "2a", 0.3605, 0.7655, 0.5654], ["C", "2a", 0.3749, 0.0434, 0.7187], ["O", "2a", 0.263, 0.388, 0.9455], ["O", "2a", 0.3302, 0.2624, 0.7487], ["O", "2a", 0.3447, 0.8911, 0.1932], ["O", "2a", 0.4411, 0.1152, 0.0247], ["O", "2a", 0.4587, 0.8853, 0.772]], "relaxed_in": "r²SCAN+rVV10", "before_relaxation": {"source": "a measured one from the Crystallography Open Database", "space_group": "P2_1", "cell": {"a": 8.413, "b": 5.334, "c": 13.284, "beta": 97.52}, "sites": [["N", "2a", 0.1018, 0, 0.2299], ["H", "2a", 0.0124, 0.7267, 0.3089], ["H", "2a", 0.0562, 0.5048, 0.0416], ["H", "2a", 0.0731, 0.1986, 0.4186], ["H", "2a", 0.1163, 0.5994, 0.7439], ["H", "2a", 0.1439, 0.9372, 0.8529], ["H", "2a", 0.1782, 0.2998, 0.582], ["H", "2a", 0.183, 0.6648, 0.2807], ["H", "2a", 0.3353, 0.5774, 0.4337], ["H", "2a", 0.43, 0.6571, 0.6021], ["Cu", "2a", 0.4557, 0.4212, 0.8659], ["C", "2a", 0.0344, 0.6385, 0.7819], ["C", "2a", 0.0539, 0.8344, 0.8487], ["C", "2a", 0.0676, 0.3754, 0.0889], ["C", "2a", 0.1178, 0.7964, 0.3046], ["C", "2a", 0.1463, 0.091, 0.4551], ["C", "2a", 0.192, 0.8757, 0.4098], ["C", "2a", 0.2018, 0.2275, 0.0971], ["C", "2a", 0.2072, 0.1503, 0.5534], ["C", "2a", 0.2269, 0.0363, 0.174], ["C", "2a", 0.3004, 0.7199, 0.4648], ["C", "2a", 0.3117, 0.987, 0.6098], ["C", "2a", 0.3146, 0.2508, 0.0206], ["C", "2a", 0.3598, 0.7683, 0.5653], ["C", "2a", 0.3748, 0.0507, 0.7206], ["O", "2a", 0.2745, 0.3987, 0.9463], ["O", "2a", 0.3389, 0.2707, 0.7489], ["O", "2a", 0.3469, 0.9008, 0.1949], ["O", "2a", 0.4415, 0.1245, 0.0251], ["O", "2a", 0.4504, 0.8948, 0.7735]]}}, "measured": ["Measured at an unlisted temperature: a = 8.413 Å, b = 5.334 Å, c = 13.284 Å and β = 97.52° (Xu et al., CrystEngComm, 2013; COD 7210872). The relaxed volume is 4.4% smaller. In the measured cell, the relaxed fractional coordinates put every atom but H within 0.14 Å of its measured place, and every H within 0.32 Å. A measured place of H is often rough, above all where it was found with X-rays, which hardly see H and put it too near the atom that it is bonded to."], "notes_on_the_results": {"notes": ["DFT reaches this structure both by itself and after a learned potential has taken the relaxation's first steps. No distortion of lower symmetry was looked for, except any that an order of spins or orbitals brings, so the crystal may be unstable against one.", "Through its 5 O, Cu shares corners with 2 Cu (Cu–O–Cu 152°). That count leaves out N and C.", "The strongest bonds, judged by their lengths, form layers, and the shortest contact between those is H–H at 2.14 Å. Between atoms other than H it is C–O at 2.96 Å.", "The magnetic order is undecided, since the lowest states are too close to rank with confidence.", "The band gap runs from the top of the valence bands at a point near k = (0.5, 0.39, −0.47) in the majority spin to the bottom of the conduction bands at the zone-boundary point k = (0.5, 0, 0) in the other. The least direct gap within one spin lies at a point near k = (0.49, 0.17, 0.01). Here k is in the reciprocal axes of the conventional cell."]}, "run_times": {"relaxation_and_ground_state": ["The learned potential PET-MAD, first guess at the structure, which DFT may not use (60 atoms): 46 s on 4 vCPUs (AMD EPYC).", "r²SCAN+rVV10 single point, 17 runs: from 11 s (60 atoms, 12 k-points, light settings) to 25 s (60 atoms, 18 k-points, spin-polarised) on 16 vCPUs (AMD EPYC), summing to 5.1 min.", "r²SCAN+rVV10 relaxation, 5 runs (spin-polarised): from 27 s (60 atoms, 18 k-points, 2 steps) to 88 s (60 atoms, 18 k-points, 14 steps) on 16 vCPUs (AMD EPYC), summing to 5.0 min.", "r²SCAN+rVV10 single point with band energies, 2 runs (60 atoms, 72 k-points, spin-polarised): 1.7 min (bands at 46 k-points) and 1.7 min (bands at 56 k-points) on 16 vCPUs (AMD EPYC).", "Together these used 3.7 vCPU-hours."]}}